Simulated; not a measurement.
{"formula": "NH4(HF)3F", "space_group": "R3c", "property": "Bader charges", "method": {"name": "r²SCAN+rVV10, with Bader's analysis of the density", "program": "our DFT code", "known_error": "In our tests on over 100 crystals, our DFT code's and VASP's mean charges of an element differed by 0.01 e in the median, and by about 0.3 e at most, in perchlorates, where our DFT code's match a calculation with all the electrons."}, "notes": ["Sites are numbered by element in the order of the structure's list, and are given only where an element's atoms differ by 0.05 e or more.", "A Bader charge is not an oxidation state: in a salt it's usually smaller, and in an alloy it also counts how the atoms share the space.", "Our own script averages the atoms' charges, and gives any maximum of the density on a bond between two like atoms of a non-metal or metalloid to those atoms.", "The remaining notes are on the crystal's structure and ground state.", "In a crystal of molecules, the gap in r²SCAN+rVV10 was typically 35 to 45% narrower than by G₀W₀ in our tests."], "values": {"mean_charges_e": {"N": -1.16, "H": 0.61, "F": -0.78}, "charges_of_unlike_sites_e": {"H1": 0.51, "H2": 0.75, "H3": 0.51}, "mean_basin_volumes_Å3": {"N": 14.5, "H": 1.8, "F": 17.4}}, "structure": {"cell": {"a": 7.616, "c": 11.594}, "sites": [["N", "6a", 0, 0, 0], ["H", "6a", 0, 0, 0.0883], ["H", "18b", 0.0077, 0.1899, 0.2574], ["H", "18b", 0.0119, 0.1332, 0.9718], ["F", "6a", 0, 0, 0.2472], ["F", "18b", 0.0151, 0.3214, 0.266]], "relaxed_in": "r²SCAN+rVV10", "starting_structure": "a measured one from the Crystallography Open Database"}, "ground_state": {"method": "r²SCAN+rVV10", "program": "our DFT code", "energy_above_hull_meV_per_atom": 0, "magnetic_order": "none"}, "notes_on_the_results": {"notes": ["The remaining notes are on the crystal's structure and ground state.", "Its volume ends 8% smaller than in the measured structure from which it began. The calculation leaves out thermal and zero-point expansion."]}, "run_times": {"this_property": ["Our DFT code, r²SCAN+rVV10 single point with Bader charges (24 atoms, 200 k-points): 7 s on 16 vCPUs (AMD EPYC)."]}}